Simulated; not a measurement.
{"formula": "Y7OsBr12", "space_group": "R-3", "property": "relaxed structure and formation energy", "method": {"name": "r²SCAN+rVV10", "program": "dft", "known_error": "On compounds with a large volume per atom in our tests, it missed measured formation enthalpies by 0.06 eV per atom and volumes by 1.7% on average. Its competing phases and elements may have used any of our builds. Put on one zero, their energies agreed within 0.13 meV per atom in nine of ten, but about one magnetic run in fifty ended in another state."}, "notes": ["A learned potential took the relaxation's first steps, and DFT finished it. No distortion of lower symmetry was looked for, except any that an order of spins or orbitals brings, so the crystal may be unstable against one.", "The values with spin–orbit coupling rest on a further run, with no atom moved and the spins started along c. All the others leave it out.", "The hull is built from a list of measured and predicted phases of these elements, in the same method. Most of those were relaxed by a learned potential and then loosely by DFT, which in a few left the potential's cell as it was.", "In our tests the cohesive energies of 22 transition metals missed by 0.4 eV per atom on average, and a compound carries its elements' errors in proportion.", "The states at the Fermi level are averaged over about 0.1 eV.", "A label such as Y1 counts that element's sites, in the structure's order.", "Our list of phases has no other structure of this formula, so none was compared.", "Without a U, r²SCAN+rVV10 can turn an insulating oxide or halide with moments into a metal.", "r²SCAN+rVV10 can give a metal moments that are too large, or that the real one lacks, and can choose the wrong order."], "values": {"formation_energy_eV_per_atom": -1.797, "energy_above_hull_meV_per_atom": 7, "cohesive_energy_eV_per_atom": 4.64, "band_gap_eV": 0.0, "states_at_fermi_level_per_eV_per_atom": 0.2, "unenhanced_sommerfeld_coefficient_mJ_per_K2_per_mol_of_atoms": 0.47, "density_g_per_cm3": 4.79, "volume_Å3_per_atom": 30.73, "magnetic_order": "ferromagnetic", "kind_of_order_is_decided_in_this_method": true, "net_moment_μB_per_formula_unit": 1.0, "formation_energy_with_spin_orbit_eV_per_atom": -1.795, "band_gap_with_spin_orbit_eV": 0.0, "states_at_fermi_level_with_spin_orbit_per_eV_per_atom": 0.22, "dimensions_of_bonding": 3, "is_polar": false, "nearest_neighbours_Å": {"Y–Os": 2.66, "Y–Br": 2.82}, "neighbours": {"Y1": "6 Br at 2.82 Å [YBr₆ octahedron, angles 87 to 93°]", "Y2": "1 Os at 2.66 Å and 5 Br at 2.90 to 3.00 Å", "Os": "6 Y at 2.66 Å [octahedron]", "Br1": "3 Y (1 at 2.90, 1 at 2.92 and 1 at 3.00 Å)", "Br2": "3 Y (1 at 2.82, 1 at 2.98 and 1 at 2.99 Å)"}, "shortest_distances_of_other_pairs_Å": {"Y–Y": 3.75}, "lowest_mixture_of_other_formulas": [{"formula": "Y4OsBr4", "space_group": "C2/c", "share_of_atoms": 0.45, "formation_energy_eV_per_atom": -1.464, "structure_is_from": "the Materials Project"}, {"formula": "Y2Br5", "space_group": "P2_1/m", "share_of_atoms": 0.35, "formation_energy_eV_per_atom": -2.055, "structure_is_by_analogy": true}, {"formula": "YBr3", "space_group": "C2/m", "share_of_atoms": 0.2, "formation_energy_eV_per_atom": -2.13, "structure_is_from": "the Materials Project"}], "energy_above_that_mixture_meV_per_atom": 7}, "structure": {"cell": {"a": 14.597, "c": 9.994}, "sites": [["Y", "3a", 0, 0, 0], ["Y", "18f", 0.0455, 0.1668, 0.3476], ["Os", "3b", 0, 0, 0.5], ["Br", "18f", 0.0203, 0.588, 0.1608], ["Br", "18f", 0.05, 0.1812, 0.8457]], "relaxed_in": "r²SCAN+rVV10", "before_relaxation": {"source": "a guess, made by putting other elements into another crystal's structure, and relaxing or resizing it with learned potentials", "space_group": "R-3", "cell": {"a": 14.759, "c": 10.221}, "sites": [["Y", "3a", 0, 0, 0], ["Y", "18f", 0.0438, 0.1662, 0.3526], ["Os", "3b", 0, 0, 0.5], ["Br", "18f", 0.0197, 0.5828, 0.1619], ["Br", "18f", 0.0474, 0.1736, 0.84]]}}, "notes_on_the_results": {"notes": ["Through its 6 Br, Y1 shares edges with 6 Y. Through its 5 Br, Y2 shares edges with 2 Y, and corners with 6 Y (Y–Br–Y 78 to 175°). That count leaves out Os.", "The formation energy is relative to hcp Y (ferromagnetic in r²SCAN+rVV10, unlike the real metal; the moments lower that metal by about 40 meV per Y atom), hcp Os and solid Br₂."]}, "run_times": {"relaxation_and_ground_state": ["The learned potential PET-MAD, first guess at the structure, which DFT may not use (20 atoms): 10 s on 4 vCPUs (AMD EPYC).", "r²SCAN+rVV10 single point, 11 runs: from 5 s (20 atoms, 3×3×3 k-mesh, spin-polarised) to 57 s (20 atoms, 54 k-points, spin-polarised, light settings) on 16 vCPUs, summing to 4.0 min.", "r²SCAN+rVV10 relaxation (20 atoms, 4×4×4 k-mesh, spin-polarised, 6 steps): 20 s on 16 vCPUs (AMD EPYC).", "r²SCAN+rVV10 single point with band energies, 3 runs (20 atoms, 162 k-points, spin-polarised): from 16 s (bands at 22 k-points) to 77 s (bands at 52 k-points) on 16 vCPUs, summing to 2.6 min.", "r²SCAN+rVV10 single point with density of states (20 atoms, 28 k-points, 224-point k-mesh for the density of states, spin-polarised): 35 s on 16 vCPUs (Intel Xeon).", "r²SCAN+rVV10+SOC single point with density of states (20 atoms, 28 k-points, 224-point k-mesh for the density of states): 2.5 min on 16 vCPUs (Intel Xeon).", "Together these used 2.7 vCPU-hours."]}}